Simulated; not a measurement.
{"formula": "Sc2Mg5Zn", "space_group": "Amm2", "property": "Bader charges", "method": {"name": "r²SCAN, with Bader's analysis of the density", "program": "our DFT code", "known_error": "In our tests on over 100 crystals, our DFT code's and VASP's mean charges of an element differed by 0.01 e in the median, and by about 0.3 e at most, in perchlorates, where our DFT code's match a calculation with all the electrons."}, "notes": ["A Bader charge is not an oxidation state: in a salt it's usually smaller, and in an alloy it also counts how the atoms share the space.", "Our own script averages the atoms' charges, and gives any maximum of the density on a bond between two like atoms of a non-metal or metalloid to those atoms.", "Electrons between the atoms, as in an electride, count as an atom's unless the density has a maximum there."], "caution": "Some of these results are doubtful; see the notes after them.", "structure": {"cell": {"a": 4.948, "b": 6.185, "c": 11.187}, "sites": [["Sc", "2a", 0, 0, 0], ["Sc", "2b", 0.5, 0, 0.3552], ["Mg", "2a", 0, 0, 0.514], ["Mg", "4d", 0, 0.2474, 0.7598], ["Mg", "4e", 0.5, 0.2493, 0.6026], ["Zn", "2b", 0.5, 0, 0.8543]], "relaxed_in": "r²SCAN", "starting_structure": "a calculated one from the Open Quantum Materials Database"}, "values": {"mean_charges_e": {"Sc": 1.05, "Mg": null, "Zn": -2.44}, "mean_basin_volumes_Å3": {"Sc": 16.7, "Mg": 16.8, "Zn": 38.9}, "electrons_outside_the_atoms_per_formula_unit": null}, "ground_state": {"method": "r²SCAN", "program": "our DFT code", "energy_above_hull_meV_per_atom": 54, "magnetic_order": "none"}, "notes_on_the_results": {"notes": ["The density has maxima away from the nuclei, whose 1.67 electrons per formula unit belong to no atom.", "Some are so faint that a small change of the density could remove them. Mg has +0.40 e with them and about +0.07 without, so its charge is not settled.", "The basins leave out 9% of the cell, where the density is under 0.001 electrons per bohr³ or belongs to no atom."]}, "run_times": {"this_property": ["Our DFT code, r²SCAN single point with Bader charges (8 atoms, 504 k-points): 57 s on 4 vCPUs (AMD EPYC)."]}}